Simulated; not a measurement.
{"formula": "CuNi3Se4", "space_group": "P-4m2", "property": "band gap", "method": {"name": "HSE06, without phonons or spin–orbit coupling", "program": "dft", "known_error": "In our tests HSE06 left no gap in two magnets that are measured to have one of about 1 eV or more."}, "notes": ["The calculation keeps the crystal's symmetry, so it could miss a gap that needs orbitals or charges to order, or atoms to pair.", "The remaining notes are on the crystal's structure and ground state.", "Without a U, r²SCAN can turn an insulating sulfide or selenide with moments into a metal, as r²SCAN did GaV₄S₈ in our tests, though most such metals had no gap in HSE06 either."], "caution": "Some of these results are doubtful; see the notes after them.", "structure": {"cell": {"a": 3.775, "c": 10.706}, "sites": [["Cu", "1a", 0, 0, 0], ["Ni", "1d", 0, 0, 0.5], ["Ni", "2f", 0.5, 0.5, 0.2554], ["Se", "2g", 0, 0.5, 0.1331], ["Se", "2g", 0, 0.5, 0.6214]], "relaxed_in": "r²SCAN", "starting_structure": "a calculated one from the Alexandria database"}, "values": {"band_gap_eV": 0.0, "sizes_of_the_largest_moments_within_atomic_spheres_μB": {"Ni": 1.42}}, "ground_state": {"method": "r²SCAN", "program": "dft", "energy_above_hull_meV_per_atom": 93, "band_gap_eV": 0.0, "magnetic_order": "antiferromagnetic"}, "notes_on_the_results": {"notes": ["HSE06's state is the lower of two that were found with the d or f orbitals filled differently, by 24 meV per atom.", "The moments change markedly in HSE06: one on Ni is 1.42 μB, against 0.00 μB in r²SCAN.", "HSE06's run for the gap ends with other moments than the ground state's: the net moment per formula unit goes from 0.00 to 1.59 μB and the moment on one Ni goes from 0.00 to 1.42 μB.", "The remaining notes are on the crystal's structure and ground state.", "Only some starts reach its moments, and DFT often gives such a metal moments that the real one lacks, so this one's may not be real."]}, "run_times": {"this_property": ["HSE06 single point with band energies (16 atoms, 75 k-points, bands at 7 k-points, spin-polarised): 27 min on 32 vCPUs (AMD EPYC).", "PBEsol+U single point, 2 runs (16 atoms, 9 k-points, spin-polarised): 33 to 71 s each on 4 vCPUs (AMD EPYC).", "PBEsol+U search for the lowest filling of the orbitals (16 atoms, 9 k-points, spin-polarised, light settings): 11 min on 4 vCPUs (AMD EPYC).", "PBEsol+U single point (16 atoms, 9 k-points, spin-polarised): 54 s on 4 vCPUs (AMD EPYC).", "HSE06 single point with band energies (16 atoms, 75 k-points, bands at 7 k-points, spin-polarised): 5.2 min on 32 vCPUs (AMD EPYC).", "Together these used 18 vCPU-hours."]}}